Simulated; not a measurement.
{"formula": "AgGaS2", "space_group": "Pna2_1", "property": "surface energy and band edges", "of": {"face": "(1 0 0)", "termination": "S, with Ag at 0.10 Å beneath it as cut"}, "method": {"name": "r²SCAN on a slab, with HSE06 for the band edges that are marked so", "program": "dft", "known_error": "In our tests on ten faces, ionisation energies were on average 0.4 eV off in HSE06 and 0.8 in r²SCAN, and up to 1.1 and 1.7 too low (MgO), and seven faces' affinities 0.3 and 0.4 eV off on average, and up to 0.9 and 1.2; the surface energy is untested."}, "notes": ["The band edges are the crystal's own, and leave out the face's states in the gap.", "The cut breaks 3.8 Ag–S (2.57 Å) and 3.8 Ga–S (2.29 Å) bonds per nm², for the two new faces together.", "The slab is bare and stoichiometric. A learned potential (PET-OMat) chose its cut and starting positions, from which r²SCAN relaxed it, with its middle held. A reconstruction may have been missed.", "The remaining notes are on the crystal's structure and ground state.", "r²SCAN puts Cu's and Ag's filled d levels too high, so such a compound's gap is typically 0.6 to 1.1 eV too narrow, and can close."], "structure": {"cell": {"a": 6.631, "b": 8.043, "c": 6.478}, "sites": [["Ag", "4a", 0.0856, 0.1263, 0], ["Ga", "4a", 0.0689, 0.6261, 0.008], ["S", "4a", 0.0589, 0.6083, 0.6545], ["S", "4a", 0.1001, 0.1404, 0.6097]], "relaxed_in": "r²SCAN", "starting_structure": "a guess, made by putting other elements into another crystal's structure, and relaxing or resizing it with learned potentials", "slab": {"atoms": 48, "thickness_A": 19.9, "surface_cell": {"a": 6.48, "b": 8.04, "gamma": 90.0}}}, "values": {"surface_energy_J_per_m2": 0.43, "ionisation_energy_eV": 6.31, "electron_affinity_eV": 4.6, "ionisation_energy_hse06_eV": 6.78, "electron_affinity_hse06_eV": 4.4, "gap_at_face_eV": 1.52, "filled_surface_states_above_valence_top_eV": 0.19, "tensile_surface_stress_averaged_over_directions_N_per_m": 0.5, "outer_atoms_move_out_from_slab_middle_A": {"S": 0.28}}, "ground_state": {"method": "r²SCAN", "program": "dft", "energy_above_hull_meV_per_atom": 0, "magnetic_order": "none"}, "run_times": {"this_property": ["The learned potential PET-OMat, first guess at the structure, which DFT may not use (16 atoms): 10 s on 4 vCPUs (AMD EPYC).", "The learned potential PET-OMat, screening and relaxations of candidate slabs, 3 runs (at most 128 atoms): from 79 s (1 face) to 10 min (14 faces) on 16 vCPUs, summing to 13 min.", "r²SCAN relaxation in a fixed cell, 8 runs (cell with vacuum): from 17 s (32 atoms, 6 k-points, 5 steps) to 39 s (48 atoms, 6 k-points, 7 steps) on 16 vCPUs (AMD EPYC), summing to 3.6 min.", "r²SCAN single point, 13 runs: from 11 s (32 atoms, 12 k-points, cell with vacuum) to 12 min (96 atoms, 27 k-points, cell with vacuum) on 16 vCPUs, summing to 21 min.", "r²SCAN single point, 9 runs: from 18 s (16 atoms, 48 k-points) to 54 s (32 atoms, 8 k-points, cell with vacuum) on 4 vCPUs (AMD EPYC), summing to 4.1 min.", "r²SCAN single point with band energies, 4 runs (48 atoms, cell with vacuum): from 47 s (8 k-points, bands at 14 k-points) to 68 s (12 k-points, bands at 20 k-points) on 16 vCPUs (AMD EPYC), summing to 3.8 min.", "r²SCAN single point with band energies, 2 runs (16 atoms, bands at 1 k-point): 11 s (24 k-points) and 15 s (36 k-points) on 4 vCPUs (AMD EPYC).", "HSE06 single point with band energies (16 atoms, 36 k-points, bands at 1 k-point): 19 s on 16 vCPUs (AMD EPYC).", "HSE06 single point, 4 runs (32 atoms, 4 k-points, cell with vacuum): 30 to 47 s each on 16 vCPUs (AMD EPYC), summing to 2.5 min.", "Together these used 12 vCPU-hours.", "These runs were for 6 cuts of its faces together."]}}